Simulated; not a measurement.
{"formula": "GdBiV2O8", "space_group": "I-4m2", "property": "Mössbauer parameters", "of": {"nucleus": "155Gd"}, "method": {"name": "r²SCAN", "program": "dft", "known_error": "In our tests its isomer shifts missed 17 measured ones by 0.02 mm/s on average, of a range of 0.7."}, "notes": ["The parameters are for atoms at rest. Velocities are for the γ ray of 86.5 keV. The coupling is eQVzz, for the ground level's tabulated quadrupole moment Q of +1270 mb (Stone, IAEA, INDC(NDS)-0833, 2021).", "The isomer shift is against a source in SmPd₃, from the density at the nucleus by a straight line that is fitted to the measured shifts of 17 sites. Thirteen of those sites are in closely related silicides, and none is in an oxide. In our tests on three metals, Vzz was 0.4 to 1.6 times the measured one.", "Spin–orbit coupling is left out, which can move the gradients at and beside Gd and Bi. In our tests it moved some heavy elements' by next to nothing, and Bi's in Bi₂Se₃ by over half.", "The gradients are those of the magnetic state, whose order, uneven filling of the orbitals or slight distortion can give a site a gradient or an asymmetry that the structure's symmetry forbids.", "The remaining notes are on the crystal's structure and ground state.", "r²SCAN can choose the wrong magnetic order, or give one to a crystal that really has none."], "caution": "The crystal's structure or ground state is in some doubt; see the notes after the results.", "values": {"sites": {"Gd": {"isomer_shift_mm_per_s": 0.61, "quadrupole_coupling_mm_per_s": 2.2, "Vzz_1e21_V_per_m2": 4.99, "asymmetry": 0, "Vzz_axis": "along c"}}}, "structure": {"cell": {"a": 7.261, "c": 6.39}, "sites": [["Gd", "2a", 0, 0, 0], ["Bi", "2c", 0, 0.5, 0.25], ["V", "2b", 0, 0, 0.5], ["V", "2d", 0, 0.5, 0.75], ["O", "8i", 0.1798, 0, 0.6726], ["O", "8i", 0.3168, 0, 0.0811]], "relaxed_in": "r²SCAN", "starting_structure": "a calculated one, made by putting other elements into a structure from the Materials Project or the Crystallography Open Database and relaxing it with the learned potential PET-OMat"}, "ground_state": {"method": "r²SCAN", "program": "dft", "energy_above_hull_meV_per_atom": 2, "magnetic_order": "ferromagnetic", "kind_of_order_is_decided_in_this_method": false}, "notes_on_the_results": {"notes": ["No hyperfine field is given, since in our tests at Eu and Gd its contact part was 3 to 8 times the whole measured field.", "The remaining notes are on the crystal's structure and ground state.", "The magnetic order is undecided, since the lowest states are too close to rank with confidence.", "Without spin–orbit coupling, a wide gap in r²SCAN of an oxide of Bi is typically within about 10% of the measured edge of absorption."]}, "run_times": {"this_property": ["r²SCAN single point with electric field gradients (12 atoms, 256 k-points, spin-polarised): 2.0 min on 4 vCPUs (Intel Xeon)."]}}